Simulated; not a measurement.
{"film": "amorphous InGaZnO₄ of low density (4.75 g/cm³)", "defect": "one added H", "method": "Plane-wave PAW DFT in VASP 6.6.1, with the potentials In_d, Ga_d_GW, Zn, O and H, at 450 eV, in a periodic amorphous cell of about 72 metal atoms, made self-consistent at the one k-point (¼, ¼, ¼). Each run begins with a rough one in PBEsol, which in a charged cell gives a BRMIX warning, as it starts from neutral atoms. Every run is a single point at a structure that r²SCAN relaxed in our DFT code, in a cell that a learned potential had quenched. A defect's structure is a minimum from a search about one site. It needn't be the lowest there, nor its charge the stable one. The cell has one defect for about 100 O, and a uniform background cancels any charge. Its O are matched to the perfect film's by the least movement, which also names any vacant site, and a distance from the defect is from the nearest of that site and its H. r²SCAN and LAK are meta-GGAs, and HSE06 is a screened hybrid. A quadrupole coupling, as NMR sees it, is C_Q = eQV_zz/h, where V_zz is the largest principal value in size of the electric field gradient at the nucleus, with the atoms at rest and no spin. η is that tensor's asymmetry, from 0 to 1, and near 1 the sign of C_Q means little. Q is 2.85783 for ²H, −25.58 for ¹⁷O, 772 for ¹¹⁵In, 107 for ⁷¹Ga and 122 for ⁶⁷Zn, in mb (Pyykkö, Mol. Phys. 116, 1328, 2018), the last good to 8%. The cores are frozen, so their polarisation is left out. The atoms described are any H, any hydroxyl's O, the nearest metal to any H on metal and, where electrons are trapped, the nearby metal or pair of metals whose spheres gain most s electrons in r²SCAN. Beside an H, those must also match the metals that hold the electrons in our DFT code. If that leaves no O or no metal, the most changed one is added, which is that within 4 Å whose 1s level the defect moves most, up or down. In, Ga and Zn count as bonded to O within 2.65, 2.35 and 2.5 Å, and to H within 2.45, 2.2 and 2.25, and H to O within 1.3.", "film's_making": "The film is modelled by 8 cubic, periodic and stoichiometric cells of 168 atoms, with no surface and no hydrogen of their own. A learned potential cooled each from a melt, at 10 K/ps from 1,900 to 700 K, in a swollen box that it then released, which left it less dense, with wider voids. r²SCAN relaxed the cells to zero pressure, though a cube keeps a shear stress of about 1 GPa, and aged them: it put a vacancy (neutral, and +2) or a proton at each O, or a hydride beside each metal atom, relaxed, undid that and relaxed again, and kept any form that was over 0.04 eV lower with no O–O or metal–metal bond. A wider search can still find lower ones. A sputtered or ALD film isn't made so, and its structure may differ.", "known_errors": "Against PySCF's r²SCAN with all electrons in 11 small molecules, the gradients at In, Ga and Zn were on average 10 to 12% too small with the usual potentials, and 2 to 4% with semicore ones, which free the next s and p shells. With either they were about 4% too small at O, and 3% too large at H. In four cells of amorphous InGaZnO₄, semicore potentials raised In's by 10%, Ga's by 9% and Zn's by 4%. No value here is corrected for that. In five defects' cells with the usual potentials, a cutoff of 600 eV or four k-points moved an element's in r²SCAN by under 1% on average. No larger cell was tried, and no second code has repeated a film.", "lab_check": "Against seven measured couplings of Zn, Ga and O in crystalline oxides and hydroxides, r²SCAN's median miss was 20%, which misses our bar of 15%, LAK's 20% and HSE06's 18%. r²SCAN's were 20 to 26% too small at three Ga, 43% at the one Zn, and up to 17% too large at three O. With semicore potentials, which we tried afterwards, its median miss was 18%. We found none at In or H, or in a film.", "series": "Quadrupole couplings: added H atoms in amorphous InGaZnO₄ of low density (4.75 g/cm³)", "cell": {"name": "cell 8, site 141", "atoms_with_no_defect": "In24 Ga24 Zn24 O96", "side_Å": 13.98, "film's_density_g/cm³": 4.75}, "charge": "+1", "hydrogen_is": "a hydroxyl", "atoms_within_4_Å_of_the_defect_or_described_below,_by_their_numbers_in_this_cell,_xyz_in_Å": "H 168: 0.00 0.00 0.00; O 79: 0.65 -0.29 0.66; O 141: 0.09 2.25 -0.63; In 3: 2.09 1.43 -0.03; In 20: 1.08 -2.36 0.09; In 2: 0.03 0.82 2.52; O 111: -1.66 1.44 1.54; O 92: -0.28 -2.30 -1.46; Zn 63: -2.68 -0.11 1.07; O 127: 2.44 0.11 -1.62; O 105: -0.08 0.19 -3.20; Ga 35: -1.16 2.95 0.52; O 115: -2.28 -2.07 1.09; O 107: 1.59 2.14 1.91; Zn 51: -2.14 -2.46 -0.84; In 0: -0.53 2.26 -2.66; O 91: -0.34 -1.06 3.39; Ga 36: 0.03 -1.64 -3.18; O 153: -3.38 -0.77 -0.96; Ga 40: 1.77 0.59 -3.29; O 104: 3.11 -2.18 0.33; O 77: 0.21 -3.60 1.44", "nuclei": [{"nucleus": "²H of atom 168", "is": "a hydroxyl's H", "neighbours_(and_how_many_O_each_metal_has)": "nearest O at 0.972 and 2.34 Å; its O has In at 2.20 Å (4 O), In at 2.25 Å (5 O), In at 2.34 Å (6 O)", "C_Q_MHz": {"r²SCAN": 0.283, "LAK": 0.283, "HSE06": 0.285}, "η": {"r²SCAN": 0.02, "LAK": 0.02, "HSE06": 0.01}}, {"nucleus": "¹⁷O of atom 79", "is": "a hydroxyl's O", "neighbours_(and_how_many_O_each_metal_has)": "In at 2.20 Å (4 O), In at 2.25 Å (5 O), In at 2.34 Å (6 O); H at 0.972 Å", "from_the_defect_Å": 0.97, "in_the_perfect_film": "In at 2.05 Å (4 O), In at 2.08 Å (5 O), In at 2.12 Å (6 O)", "moved_from_there_Å": 0.46, "in_the_perfect_film_in_r²SCAN": {"C_Q_MHz": 4.48, "η": 0.62}, "C_Q_MHz": {"r²SCAN": -6.22, "LAK": -6.61, "HSE06": -6.14}, "η": {"r²SCAN": 0.51, "LAK": 0.44, "HSE06": 0.54}}, {"nucleus": "¹¹⁵In of atom 2", "is": "the most changed metal within 4 Å", "neighbours": "O at 2.05, 2.10, 2.13, 2.13 and 2.25 Å; nearest metal Ga at 2.86 Å", "from_the_defect_Å": 2.65, "in_the_perfect_film": "O at 2.07, 2.08, 2.14, 2.15 and 2.17 Å; nearest metal Ga at 2.84 Å", "moved_from_there_Å": 0.09, "in_the_perfect_film_in_r²SCAN": {"C_Q_MHz": -110, "η": 0.74}, "C_Q_MHz": {"r²SCAN": 312, "LAK": 307, "HSE06": 330}, "η": {"r²SCAN": 0.39, "LAK": 0.38, "HSE06": 0.39}}], "other_atoms_within_4_Å": {"columns": "the atom (and its neighbours), its distance from the defect in Å, C_Q in MHz in the perfect film in r²SCAN, the same here in r²SCAN, LAK and HSE06, and η here in r²SCAN", "rows": ["O 141 (In2Ga) 2.34 5.23 4.91 4.42 5.19 0.34", "In 3 (6 O) 2.53 287 239 236 250 0.83", "In 20 (4 O) 2.60 130 325 323 349 0.43", "O 111 (InGaZn) 2.69 5.37 5.52 5.15 5.67 0.14", "O 92 (InGaZn) 2.74 5.12 5.47 4.99 5.69 0.54", "Zn 63 (4 O) 2.89 33.0 33.5 34.0 34.2 0.39", "O 127 (In2Ga) 2.93 5.11 5.24 4.92 5.48 0.38", "O 105 (InGa2) 3.21 5.28 5.22 4.81 5.42 0.42", "Ga 35 (4 O) 3.21 -11.3 -12.5 -12.5 -12.9 0.61", "O 115 (InZn3) 3.27 3.29 3.14 3.00 3.22 0.23", "O 107 (In3Zn) 3.28 2.52 3.17 2.98 3.35 0.36", "Zn 51 (4 O) 3.37 27.5 27.1 27.6 27.4 0.46", "In 0 (5 O) 3.53 -270 -284 -282 -300 0.24", "O 91 (In2Ga) 3.57 4.75 4.97 4.51 5.20 0.47", "Ga 36 (4 O) 3.58 -7.1 -9.3 -9.3 -9.5 0.51", "O 153 (InGaZn2) 3.60 3.30 3.23 2.99 3.41 0.88", "Ga 40 (4 O) 3.78 19.5 18.8 18.9 19.3 0.98", "O 104 (In2Zn, was In3Zn) 3.81 2.63 4.31 4.05 4.48 0.58", "O 77 (In2Zn) 3.89 4.58 4.62 4.23 4.88 0.80"]}, "run_times": ["r²SCAN ground state, with core levels and field gradients, in VASP, 2 runs (168 to 169 atoms): 868 to 1,124 s each on 16 vCPUs (AMD EPYC).", "LAK ground state, with core levels and field gradients, in VASP (169 atoms): 1,345 s on 16 vCPUs (Intel Xeon).", "HSE06 ground state, with core levels and field gradients, in VASP (169 atoms): 3,205 s on 16 vCPUs (Intel Xeon)."]}